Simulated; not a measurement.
{"material": "amorphous SiO₂/largely crystalline HfO₂ with an oxide layer of Sr, at 3.6×10¹⁴ cations/cm²", "family": "thinner and thicker dipole layers between amorphous silica and largely crystalline hafnia", "design": {"dopant": "Sr", "codopant": null, "share": 50, "cations": 4}, "added_cations_1e14_per_cm2": {"Sr": 3.63}, "method": "Learned potentials made this structure. NEP89 quenched the two films, and PET-MAD relaxed them, and then, with every mass set to 25 u, melted the middle of the stack at 5000 K, held it at 3200 K for 4.5 ps, cooled it to 1400 K in 9 ps and then to 100 K, and relaxed it. r²SCAN at 500 eV (PAW, Γ point, dipole correction) then relaxed it for up to 12 steps, towards 0.12 eV/Å. Atoms tagged 0 stayed where the potentials put them, and those tagged 2 moved as one body. The undoped stacks' and crystalline oxides' values were calculated beforehand in the DFT code, with the same PAW files. A threshold shift is the vacuum step of a blank, which is the same stack with a layer of HfO₂, less this stack's. The blank's layer has as many cations as this one. What HSE06 adds to the blank is taken from a blank with eight. No cell was tested for whether bonds still join the silica to the hafnia.", "check_against_measurements": "At this dose the method failed its check. With La, Al and Y, mean shifts from the blank were 0.165 V off, where predicting no shift gives 0.166, though the three came out in the measured order. From the stack with no layer, which wasn't the check's zero, they were 0.05 V off. The measured values were interpolated or scaled from other doses, and the other elements and quantities are unchecked at this one. Measured with Sr alone, in other stacks: the most negative of five caps of unknown dose (Kirsch et al., Applied Physics Letters, 2008), whose shifts were 0.25 to 0.6 V in size (Sivasubramani et al., VLSI Symposium 2007).", "limits": "There is no silicon channel, gate metal or fixed charge, and the layer was put at the interface by hand. The potentials have no explicit long-range electrostatics. PET-MAD's energies favour large dipoles more than r²SCAN's do, so it probably exaggerates differences between layers. The slab's free faces can set its gap. The melt's height is fixed by an assumed volume for each oxide, which the added thickness mostly repeats.", "note": "This is one small glass. Its step scatters from glass to glass by 0.6 to 1.2 V, depending on the layer, so only the mean of many is a prediction. A state's shares are as the DFT code divides it among the atoms, and another division would give other shares.", "zero_of_the_shifts": "The blank only adds HfO₂ to HfO₂, which should shift nothing, yet its vacuum step lies 0.21 ± 0.05 V from that of the stack with no layer, for an unknown cause. So the zero of these shifts is unsure by about that much, and those from the blank were mostly more negative than the measured ones.", "threshold_shift_of_all_cells_V": {"mean": -0.639, "standard_error": 0.076, "cells": 128, "mean_from_the_stack_with_no_layer": -0.425}, "r2SCAN": {"vacuum_step_hafnia_less_silica_eV": -0.419, "slab_gap_eV": 4.36, "highest_filled_state_shares": {"O": 0.95, "Si": 0.01, "Hf": 0.04, "Sr": 0.01}, "lowest_empty_state_shares": {"O": 0.54, "Si": 0.06, "Hf": 0.36, "Sr": 0.04}, "threshold_shift_V": -0.969, "largest_force_left_eV_per_angstrom": 0.12, "dopants": {"Sr": {"effective_coordination_number": 4.66, "oxygen_bond_angstrom": 2.534, "share_of_its_oxygens_on_Si": 0.38, "share_of_its_oxygens_on_Hf": 0.69}}, "Si_O_Si_bridges": 44, "oxygens_on_one_Si": 8, "O_O_bonds": 0}, "structure_from_the_learned_potentials": {"cell_angstrom": [10.5, 10.5, 28.0], "elements": "O O Si O Si O O O O O Si Si O O O O O O O Si O O Si O O O O O Si O O O O Si O Si O Si O O Si O O O Si O O O Si O Si Si Si Si Si O O O O O O O O O Si Si Si Si O Si O Si O O O Hf O O O O O O O Hf Hf O O O O O Hf Hf O O O O O O Hf Hf O O Hf O Hf O O Hf Hf O Hf Hf O O Hf O Hf O O Hf O O O O O O Hf O Hf O O Hf O O O Hf O Hf Hf O O Hf Hf O O Sr O Sr O Sr Sr O", "tags": "11101100100001111100010011001010101110101001101101000000001100000111111121221212111222211121221111211111122112211222122221212222112211121122211211111111", "positions_angstrom": [[2.36, 3.512, 12.14], [10.212, 4.648, 9.566], [1.175, 0.711, 9.265], [2.556, 7.418, 8.772], [2.118, 1.866, 11.902], [8.318, 1.338, 13.439], [2.048, 0.667, 7.945], [3.734, 3.728, 6.011], [1.233, 9.667, 9.896], [0.396, 8.59, 7.727], [4.088, 7.032, 8.422], [5.14, 9.681, 6.892], [4.251, 5.845, 7.334], [5.828, 0.056, 12.376], [4.9, 8.054, 12.141], [1.06, 1.206, 12.85], [0.143, 7.3, 9.966], [0.812, 5.627, 11.766], [7.866, 5.01, 7.622], [4.957, 4.532, 6.696], [5.914, 10.472, 8.094], [10.218, 1.239, 8.808], [1.022, 4.642, 8.585], [4.654, 8.32, 7.632], [8.163, 10.496, 9.505], [6.088, 5.812, 11.912], [7.579, 8.41, 7.923], [7.849, 2.363, 8.362], [7.943, 8.229, 14.219], [9.134, 9.117, 5.85], [9.517, 8.512, 14.31], [1.551, 3.405, 7.673], [7.036, 4.347, 9.935], [1.189, 8.236, 9.075], [7.53, 8.497, 12.597], [10.151, 5.888, 10.661], [5.65, 5.296, 16.965], [7.139, 3.821, 8.442], [6.379, 8.922, 10.264], [9.204, 5.132, 5.479], [2.207, 4.919, 11.346], [6.347, 9.361, 5.817], [3.873, 10.435, 6.219], [2.232, 4.856, 9.698], [6.173, 9.071, 11.869], [7.524, 7.031, 5.736], [3.443, 5.83, 11.899], [1.729, 1.766, 10.319], [2.306, 0.413, 6.361], [3.97, 10.058, 14.092], [7.704, 5.474, 6.074], [7.001, 9.549, 8.917], [0.225, 5.644, 5.867], [2.143, 3.384, 6.131], [7.676, 8.526, 6.297], [5.615, 3.677, 7.912], [6.231, 4.824, 5.667], [2.024, 1.841, 5.628], [4.816, 6.667, 9.799], [2.346, 2.751, 16.782], [0.423, 7.21, 5.411], [0.58, 5.734, 7.461], [1.295, 9.807, 5.696], [1.266, 4.502, 5.302], [0.193, 8.676, 6.136], [4.786, 6.602, 11.417], [7.316, 4.923, 11.394], [8.752, 1.498, 9.416], [8.674, 5.854, 11.317], [8.548, 2.58, 12.483], [4.868, 2.012, 14.214], [4.584, 0.805, 13.213], [9.202, 6.83, 20.863], [2.226, 0.186, 17.017], [7.453, 9.582, 22.637], [5.705, 8.294, 22.257], [4.026, 0.273, 19.049], [2.207, 4.31, 20.673], [5.884, 7.89, 17.218], [3.956, 1.9, 22.696], [1.038, 5.129, 14.766], [3.594, 1.224, 12.002], [7.653, 2.993, 18.512], [9.209, 3.051, 22.261], [0.454, 0.466, 21.162], [5.71, 4.302, 20.676], [0.458, 1.9, 22.69], [3.778, 8.221, 18.622], [0.505, 0.274, 19.058], [7.402, 10.229, 18.906], [9.203, 8.294, 22.255], [9.21, 4.238, 18.569], [3.95, 9.584, 22.631], [7.454, 7.142, 22.684], [9.452, 0.222, 16.948], [3.562, 7.621, 15.728], [3.966, 5.452, 19.1], [9.68, 3.602, 13.022], [7.454, 5.711, 21.157], [7.459, 6.464, 16.904], [8.615, 7.89, 17.492], [5.55, 2.577, 16.939], [5.586, 9.423, 18.575], [3.907, 2.965, 18.848], [2.144, 9.447, 18.609], [3.952, 7.144, 22.683], [3.954, 4.339, 22.629], [2.155, 4.21, 18.499], [3.911, 1.584, 17.391], [0.45, 9.585, 22.628], [3.953, 5.713, 21.157], [9.922, 4.199, 14.878], [7.492, 5.558, 18.91], [7.458, 1.898, 22.698], [3.955, 0.466, 21.169], [0.456, 4.341, 22.624], [4.114, 6.592, 17.434], [5.708, 9.552, 20.678], [2.205, 6.832, 20.859], [5.709, 3.048, 22.264], [2.207, 1.58, 20.875], [6.888, 9.288, 14.921], [5.704, 6.826, 20.867], [0.466, 5.394, 19.054], [2.202, 9.556, 20.673], [9.207, 4.305, 20.674], [2.207, 3.052, 22.259], [5.708, 1.577, 20.882], [4.935, 9.014, 15.388], [7.297, 3.632, 12.357], [9.205, 1.58, 20.877], [7.456, 0.463, 21.17], [10.113, 2.487, 15.723], [0.341, 2.959, 18.438], [8.975, 5.024, 16.603], [2.203, 8.296, 22.252], [0.664, 8.361, 18.03], [5.831, 3.884, 18.49], [0.454, 5.715, 21.151], [7.459, 4.338, 22.632], [9.198, 9.555, 20.676], [9.333, 9.449, 18.438], [0.56, 1.455, 17.144], [0.455, 7.145, 22.679], [2.505, 5.48, 16.992], [0.868, 7.337, 15.801], [5.139, 10.399, 16.803], [7.4, 1.238, 15.768], [8.883, 2.038, 10.937], [3.23, 3.958, 14.754], [9.85, 10.162, 12.544], [7.547, 6.784, 14.874]]}, "structure_after_r2SCAN": {"cell_angstrom": [10.5, 10.5, 28.0], "elements": "O O Si O Si O O O O O Si Si O O O O O O O Si O O Si O O O O O Si O O O O Si O Si O Si O O Si O O O Si O O O Si O Si Si Si Si Si O O O O O O O O O Si Si Si Si O Si O Si O O O Hf O O O O O O O Hf Hf O O O O O Hf Hf O O O O O O Hf Hf O O Hf O Hf O O Hf Hf O Hf Hf O O Hf O Hf O O Hf O O O O O O Hf O Hf O O Hf O O O Hf O Hf Hf O O Hf Hf O O Sr O Sr O Sr Sr O", "tags": "11101100100001111100010011001010101110101001101101000000001100000111111121221212111222211121221111211111122112211222122221212222112211121122211211111111", "positions_angstrom": [[2.622, 3.516, 12.008], [10.227, 4.62, 9.57], [1.191, 0.709, 9.273], [2.556, 7.418, 8.772], [2.363, 1.866, 11.869], [8.537, 1.31, 13.432], [2.048, 0.667, 7.945], [3.734, 3.728, 6.011], [1.232, 9.664, 9.9], [0.396, 8.59, 7.727], [4.088, 7.032, 8.422], [5.14, 9.681, 6.892], [4.251, 5.845, 7.334], [6.072, 0.005, 12.33], [5.134, 8.003, 12.209], [1.39, 1.279, 12.948], [0.168, 7.272, 9.963], [0.87, 5.584, 11.748], [7.866, 5.01, 7.622], [4.957, 4.532, 6.696], [5.914, 10.472, 8.094], [10.243, 1.244, 8.809], [1.022, 4.642, 8.585], [4.654, 8.32, 7.632], [8.172, 10.49, 9.473], [6.092, 5.698, 11.903], [7.579, 8.41, 7.923], [7.849, 2.363, 8.362], [8.338, 8.05, 13.953], [9.134, 9.117, 5.85], [9.913, 8.338, 13.987], [1.551, 3.405, 7.673], [7.074, 4.31, 9.947], [1.189, 8.236, 9.075], [7.808, 8.401, 12.376], [10.185, 5.86, 10.669], [6.182, 5.08, 16.694], [7.139, 3.821, 8.442], [6.39, 8.872, 10.22], [9.204, 5.132, 5.479], [2.29, 4.939, 11.313], [6.347, 9.361, 5.817], [3.873, 10.435, 6.219], [2.256, 4.879, 9.663], [6.394, 9.014, 11.826], [7.524, 7.031, 5.736], [3.462, 5.935, 11.865], [1.775, 1.719, 10.349], [2.306, 0.413, 6.361], [4.226, 9.952, 13.998], [7.704, 5.474, 6.074], [7.001, 9.549, 8.917], [0.225, 5.644, 5.867], [2.143, 3.384, 6.131], [7.676, 8.526, 6.297], [5.615, 3.677, 7.912], [6.231, 4.824, 5.667], [2.024, 1.841, 5.628], [4.847, 6.695, 9.795], [2.846, 2.566, 16.547], [0.423, 7.21, 5.411], [0.58, 5.734, 7.461], [1.295, 9.807, 5.696], [1.266, 4.502, 5.302], [0.193, 8.676, 6.136], [4.866, 6.604, 11.415], [7.37, 4.863, 11.414], [8.76, 1.484, 9.393], [8.709, 5.815, 11.324], [8.639, 2.547, 12.451], [4.983, 1.929, 14.129], [4.775, 0.723, 13.123], [9.762, 6.592, 20.59], [2.777, -0.027, 16.738], [8.012, 9.344, 22.364], [6.265, 8.055, 21.984], [4.574, 0.074, 18.77], [2.767, 4.072, 20.401], [6.417, 7.682, 16.97], [4.516, 1.662, 22.423], [1.477, 4.916, 14.518], [3.816, 1.149, 11.868], [8.214, 2.763, 18.217], [9.769, 2.813, 21.989], [1.014, 0.228, 20.89], [6.27, 4.063, 20.404], [1.018, 1.662, 22.418], [4.325, 8.014, 18.371], [1.065, 0.052, 18.785], [7.962, 10.019, 18.591], [9.763, 8.056, 21.983], [9.76, 4.018, 18.307], [4.51, 9.346, 22.358], [8.014, 6.904, 22.411], [10.079, -0.078, 16.664], [4.081, 7.39, 15.465], [4.538, 5.229, 18.826], [9.831, 3.555, 12.842], [8.014, 5.473, 20.884], [7.968, 6.259, 16.626], [9.164, 7.657, 17.216], [6.121, 2.363, 16.7], [6.125, 9.222, 18.303], [4.452, 2.749, 18.563], [2.704, 9.243, 18.339], [4.511, 6.906, 22.41], [4.514, 4.101, 22.356], [2.691, 3.985, 18.236], [4.45, 1.398, 17.079], [1.01, 9.347, 22.355], [4.513, 5.475, 20.884], [10.374, 3.966, 14.681], [8.03, 5.326, 18.638], [8.018, 1.66, 22.425], [4.515, 0.228, 20.896], [1.016, 4.102, 22.352], [4.661, 6.39, 17.187], [6.268, 9.314, 20.406], [2.765, 6.594, 20.586], [6.269, 2.81, 21.991], [2.767, 1.342, 20.602], [7.332, 9.111, 14.709], [6.264, 6.588, 20.594], [1.014, 5.175, 18.771], [2.762, 9.318, 20.4], [9.766, 4.067, 20.401], [2.767, 2.814, 21.986], [6.267, 1.339, 20.609], [5.366, 8.846, 15.111], [7.374, 3.583, 12.389], [9.765, 1.342, 20.605], [8.016, 0.225, 20.897], [10.552, 2.271, 15.562], [0.877, 2.728, 18.22], [9.493, 4.839, 16.342], [2.763, 8.058, 21.98], [1.233, 8.132, 17.775], [6.377, 3.678, 18.228], [1.013, 5.477, 20.879], [8.019, 4.1, 22.359], [9.758, 9.317, 20.404], [9.904, 9.194, 18.179], [1.12, 1.241, 16.906], [1.015, 6.906, 22.406], [3.049, 5.273, 16.737], [1.335, 7.109, 15.561], [5.655, 10.192, 16.543], [7.997, 1.01, 15.835], [8.899, 2.002, 10.907], [3.716, 3.949, 14.581], [10.185, 10.237, 12.545], [7.973, 6.596, 14.596]]}, "run_times": ["melt and quench of 2 cells with the learned potential PET-MAD, 64 runs (152 atoms): 2,214 to 6,472 s each on 4 vCPUs (AMD EPYC, Intel Xeon).", "r²SCAN relaxation, 128 runs (152 atoms): 79 to 532 s each on 16 vCPUs (AMD EPYC, Intel Xeon).", "HSE06 single point, 4 runs (152 atoms): 392 to 471 s each on 16 vCPUs (AMD EPYC)."]}